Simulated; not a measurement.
{"formula": "EuLu2F8", "space_group": "C2/m", "property": "band gap", "method": {"name": "HSE06, without phonons or spin–orbit coupling", "program": "our DFT code", "known_error": "In our tests on three rock-salt chalcogenides of divalent europium, HSE06's gap was 1 to 1.5 eV narrower than the measured one, and we have no test on its other compounds."}, "notes": ["The least direct gap is taken within one spin.", "With divalent europium this gap depends on the code: VASP's is usually about 0.3 eV narrower than our DFT code's.", "HSE06 with spin–orbit coupling isn't set up here for magnets.", "Spin–orbit coupling, which is left out, may change this gap.", "Coordinates of k are in the reciprocal axes of the conventional cell.", "The remaining notes are on the crystal's structure and ground state.", "r²SCAN can make the volume of a compound of divalent Eu 5% too small.", "r²SCAN puts europium's filled 4f states too high, so the real gap may be much wider than r²SCAN's.", "r²SCAN can choose the wrong magnetic order, or give one to a crystal that really has none."], "caution": "The crystal's structure or ground state is in some doubt; see the notes after the results.", "structure": {"cell": {"a": 6.8, "b": 10.117, "c": 4.153, "beta": 101.19}, "sites": [["Eu", "2a", 0, 0, 0], ["Lu", "4h", 0, 0.3225, 0.5], ["F", "4g", 0, 0.2518, 0], ["F", "4i", 0.3841, 0, 0.2111], ["F", "8j", 0.1888, 0.1365, 0.5708]], "relaxed_in": "r²SCAN", "starting_structure": "a calculated one from the Alexandria database"}, "values": {"band_gap_eV": 3.99, "gap_type": "indirect, but nearly direct", "valence_top_at": "zone-boundary point k = (0, 0, 0.5)", "conduction_bottom_at": "Γ", "least_direct_gap_eV": 4.0, "least_direct_gap_at": "Γ", "band_gap_with_spin_orbit_eV": null}, "ground_state": {"method": "r²SCAN", "program": "our DFT code", "energy_above_hull_meV_per_atom": 6, "band_gap_eV": 1.58, "magnetic_order": "ferromagnetic", "kind_of_order_is_decided_in_this_method": false}, "notes_on_the_results": {"notes": ["Both edges belong to the majority spin.", "The remaining notes are on the crystal's structure and ground state.", "The magnetic order is undecided, since the lowest states are too close to rank with confidence.", "The gap depends on the order: in r²SCAN and on the same k-points, another state, with opposed spins and no net moment, has a gap that is 0.08 eV wider."]}, "run_times": {"this_property": ["Our DFT code, HSE06 single point with band energies (11 atoms, 54 k-points, bands at 5 k-points, spin-polarised): 21 s on 16 vCPUs (AMD EPYC)."]}}